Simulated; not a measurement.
{"formula": "Ba3Fe2SnO9", "space_group": "P-3m1", "property": "electric field gradients and quadrupole couplings", "method": {"name": "r²SCAN+U (U = 2.5 eV on Fe)", "program": "dft", "known_error": "In our tests on 74 crystals, none a known magnet or with a U, 83 quadrupole couplings lay typically 10% from the measured ones, but small ones can be far off, and in four salts with nearly degenerate d orbitals Fe's Mössbauer splittings were mostly 1.6 to 3 times too large."}, "notes": ["The gradients are for atoms at rest. Vzz is the tensor's principal value of largest size. A coupling is the size of eQVzz/h, for the isotope's tabulated quadrupole moment Q (Stone, IAEA, INDC(NDS)-0833, 2021). A site's number counts its element's sites in the structure's order.", "Spin–orbit coupling is left out, which can move the gradients at and beside Sn. In our tests it moved some heavy elements' by next to nothing, and Bi's in Bi₂Se₃ by over half.", "The gradients are those of the magnetic state, whose order, uneven filling of the orbitals or slight distortion can give a site a gradient or an asymmetry that the structure's symmetry forbids. Where it makes a site's atoms differ, the largest is given. An NQR line leaves out the hyperfine field of that order, which would split it.", "The remaining notes are on the crystal's structure and ground state.", "r²SCAN+U can choose the wrong magnetic order, or give one to a crystal that really has none."], "caution": "Some of these results are doubtful; see the notes after them.", "values": {"sites": {"Ba1": {"Vzz_1e21_V_per_m2": 1.23, "asymmetry": 0.0, "isotope": "137Ba", "quadrupole_coupling_size_MHz": 7.05, "highest_NQR_line_MHz": 3.52}, "Ba2": {"Vzz_1e21_V_per_m2": -0.46, "asymmetry": 0.0, "isotope": "137Ba", "quadrupole_coupling_size_MHz": 2.61, "highest_NQR_line_MHz": 1.3}, "Fe": {"Vzz_1e21_V_per_m2": 0.22, "asymmetry": 0.0}, "Sn": {"Vzz_1e21_V_per_m2": -0.54, "asymmetry": 0.0}, "O1": {"Vzz_1e21_V_per_m2": 15.5, "asymmetry": 0.02, "Vzz_axis": "towards a neighbouring Fe", "isotope": "17O", "quadrupole_coupling_size_MHz": 9.58, "highest_NQR_line_MHz": 2.87}, "O2": {"Vzz_1e21_V_per_m2": 11.6, "asymmetry": 0.01, "Vzz_axis": "along its bonds to Fe and Sn", "isotope": "17O", "quadrupole_coupling_size_MHz": 7.19, "highest_NQR_line_MHz": 2.16}}}, "structure": {"cell": {"a": 5.692, "c": 6.957}, "sites": [["Ba", "1a", 0, 0, 0], ["Ba", "2d", "1/3", "2/3", 0.3288], ["Fe", "2d", "1/3", "2/3", 0.8351], ["Sn", "1b", 0, 0, 0.5], ["O", "3e", 0.5, 0, 0], ["O", "6i", 0.1706, 0.8294, 0.6725]], "relaxed_in": "r²SCAN+U (U = 2.5 eV on Fe)", "starting_structure": "a calculated one from the Alexandria database"}, "ground_state": {"method": "r²SCAN+U", "program": "dft", "energy_above_hull_meV_per_atom": 51, "magnetic_order": "ferromagnetic"}, "notes_on_the_results": {"notes": ["By Löwdin's projections, O1's p orbital along the axis of Vzz holds 1.44 electrons, and the two across it 1.76 each on average; O2's p orbital along the axis of Vzz holds 1.51 electrons, and the two across it 1.76 each on average. These counts move charge from anions to cations, so they compare only between sites with like neighbours, and to about 0.03 electron. In our tests such counts followed large changes of a gradient, but not always those of about 10%.", "At Ba1, Ba2, Fe and Sn, a coarser mesh of k-points may change the gradient by up to a quarter, or by 0.04 × 10²¹ V/m² where it is small.", "The remaining notes are on the crystal's structure and ground state.", "The electrons with a U may settle in several states, and this is the lowest that a search found in this cell.", "The ground state's Fermi level lies about 1.4 eV below a gap of about 0.4 eV, with 2 holes between them for every 15 atoms.", "The crystal comes out as a metal with its U, which suits insulators: a U favours moments, and an order of charges or orbitals that would open a gap can be missed."]}, "run_times": {"this_property": ["r²SCAN+U single point with electric field gradients, 2 runs (15 atoms, spin-polarised): 21 s (525 k-points) and 52 s (972 k-points) on 16 vCPUs (AMD EPYC).", "r²SCAN+U single point (15 atoms, 486 k-points, spin-polarised): 31 s on 16 vCPUs (AMD EPYC).", "Together these used 28 vCPU-minutes."]}}